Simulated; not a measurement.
{"formula": "AgSnF6", "space_group": "P-1", "property": "relaxed structure and formation energy", "method": {"name": "r²SCAN", "program": "dft", "known_error": "On oxides and halides in our tests, it missed measured formation enthalpies by 0.07 eV per atom and volumes by 1% on average. Its competing phases and elements may have used any of our builds. Put on one zero, their energies agreed within 0.13 meV per atom in nine of ten, but about one magnetic run in fifty ended in another state."}, "notes": ["A learned potential took the relaxation's first steps, and DFT finished it. No distortion of lower symmetry was looked for, except any that an order of spins or orbitals brings, so the crystal may be unstable against one.", "The values with spin–orbit coupling rest on a further run, with no atom moved and the spins started along c. All the others leave it out.", "The hull is built from a list of measured and predicted phases of these elements, in the same method. Most of those were relaxed by a learned potential and then loosely by DFT, which in a few left the potential's cell as it was.", "In our tests the cohesive energies of 22 transition metals missed by 0.4 eV per atom on average, and a compound carries its elements' errors in proportion.", "A label such as F1 counts that element's sites, in the structure's order.", "The formation energy is relative to fcc Ag, grey Sn and F₂ molecules.", "Our list of phases has no other structure of this formula, so none was compared.", "Its gap is called direct or indirect in the zone of the magnetic cell, which is twice as large as the crystal's primitive cell and folds its bands.", "r²SCAN can choose the wrong magnetic order, or give one to a crystal that really has none."], "caution": "Some of these results are doubtful; see the notes after them.", "values": {"formation_energy_eV_per_atom": -2.17, "energy_above_hull_meV_per_atom": 0, "cohesive_energy_eV_per_atom": 3.6, "band_gap_eV": 1.01, "gap_is_direct": false, "least_direct_gap_eV": 1.09, "density_g_per_cm3": 4.86, "volume_Å3_per_atom": 14.53, "magnetic_order": "antiferromagnetic", "kind_of_order_is_decided_in_this_method": true, "net_moment_μB_per_formula_unit": 0.0, "formation_energy_with_spin_orbit_eV_per_atom": -2.168, "band_gap_with_spin_orbit_eV": 0.99, "dimensions_of_bonding": 3, "is_polar": false, "nearest_neighbours_Å": {"Sn–F": 1.93, "Ag–F": 2.11}, "neighbours": {"Ag": "6 F (2 at 2.11, 2 at 2.12 and 2 at 2.45 Å) [AgF₆ octahedron, uneven bonds, angles 84 to 96°]", "Sn": "6 F (2 at 1.93 and 4 at 2.00 Å) [SnF₆ octahedron]", "F1": "1 Sn at 2.00 Å and 1 Ag at 2.11 Å (Sn–F–Ag 139°)", "F2": "1 Sn at 2.00 Å and 1 Ag at 2.12 Å (Sn–F–Ag 133°)", "F3": "1 Sn at 1.93 Å and 1 Ag at 2.45 Å (Sn–F–Ag 137°)"}, "shortest_distances_of_other_pairs_Å": {"Ag–Sn": 3.78}, "lowest_mixture_of_other_formulas": [{"formula": "SnF4", "space_group": "I4/mmm", "share_of_atoms": 0.625, "formation_energy_eV_per_atom": -2.623, "structure_is_from": "the Materials Project"}, {"formula": "AgF2", "space_group": "Pbca", "share_of_atoms": 0.375, "formation_energy_eV_per_atom": -1.328, "structure_is_from": "the Materials Project"}], "energy_above_that_mixture_meV_per_atom": -33}, "measured": ["Measured at an unlisted temperature: a = 5.204 Å, b = 5.253 Å, c = 5.632 Å, α = 64.33°, β = 89.30° and γ = 61.22° (Fischer and Müller, Zeitschrift für anorganische und allgemeine Chemie, 2001; COD 1509332). The relaxed volume is 1.3% smaller. In the measured cell, the relaxed fractional coordinates put every atom within 0.10 Å of its measured place.", "Measured: volume 14.73 Å³/atom (diffraction)."], "structure": {"cell": {"a": 5.149, "b": 5.178, "c": 5.634, "alpha": 65.56, "beta": 88.92, "gamma": 60.87}, "sites": [["Ag", "1a", 0, 0, 0], ["Sn", "1f", 0.5, 0, 0.5], ["F", "2i", 0.1235, 0.1353, 0.2654], ["F", "2i", 0.2487, 0.1652, 0.7378], ["F", "2i", 0.4368, 0.4367, 0.2791]], "relaxed_in": "r²SCAN", "before_relaxation": {"source": "a measured one from the Crystallography Open Database", "space_group": "P-1", "cell": {"a": 5.204, "b": 5.253, "c": 5.632, "alpha": 64.33, "beta": 89.3, "gamma": 61.22}, "sites": [["Ag", "1a", 0, 0, 0], ["Sn", "1f", 0.5, 0, 0.5], ["F", "2i", 0.1356, 0.1243, 0.2624], ["F", "2i", 0.2508, 0.1463, 0.7367], ["F", "2i", 0.4242, 0.4399, 0.2768]]}}, "notes_on_the_results": {"notes": ["Through its 6 F, Ag shares corners with 6 Sn. Through its 6 F, Sn shares corners with 6 Ag.", "The relaxed crystal is itself among the listed phases, one from the Materials Project, and the Materials Project or the COD lists a sample in its space group.", "Without a U, the gap in r²SCAN of a compound with moments on an open d shell can be several times too narrow."]}, "run_times": {"relaxation_and_ground_state": ["r²SCAN single point, 6 runs: from 7 s (8 atoms, 180 k-points, light settings) to 49 s (8 atoms, 384 k-points, spin-polarised) on 4 vCPUs, summing to 2.7 min.", "r²SCAN single point, 11 runs (spin-polarised, light settings): from 6 s (8 atoms, 180 k-points) to 10 s (16 atoms, 108 k-points) on 16 vCPUs (AMD EPYC), summing to 85 s.", "r²SCAN relaxation, 2 runs (8 atoms, spin-polarised): 23 s (100 k-points, 9 steps) and 23 s (180 k-points, 2 steps) on 4 vCPUs (Intel Xeon).", "r²SCAN single point with band energies, 3 runs (16 atoms, 168 k-points, spin-polarised): from 30 s (bands at 15 k-points) to 82 s (bands at 145 k-points) on 4 vCPUs, summing to 2.5 min.", "r²SCAN single point with band energies (16 atoms, 30 k-points, bands at 14 k-points, spin-polarised): 10 s on 16 vCPUs (AMD EPYC).", "r²SCAN+SOC single point with band energies (16 atoms, 30 k-points, bands at 14 k-points): 3.2 min on 4 vCPUs (Intel Xeon 6975P-C).", "Together these used 62 vCPU-minutes."]}}